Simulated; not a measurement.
{"formula": "CaFe2Sb2(PO4)6", "space_group": "R-3", "property": "relaxed structure and formation energy", "method": {"name": "r²SCAN+U (U = 2.5 eV on Fe)", "program": "dft", "known_error": "On oxides and halides with a U in our tests, it missed measured formation enthalpies by 0.03 eV per atom and volumes by 1% on average. Its competing phases and elements may have used any of our builds. Put on one zero, their energies agreed within 0.13 meV per atom in nine of ten, but about one magnetic run in fifty ended in another state."}, "notes": ["A learned potential took the relaxation's first steps, and DFT finished it. No distortion of lower symmetry was looked for, except any that an order of spins or orbitals brings, so the crystal may be unstable against one.", "The values with spin–orbit coupling rest on a further run, with no atom moved and the spins started along c. All the others leave it out.", "The hull is built from a list of measured and predicted phases of these elements, in the same method. Most of those were relaxed by a learned potential and then loosely by DFT, which in a few left the potential's cell as it was.", "The energies of the metals with a U, and of O₂, F₂ and Cl₂, each have a shift that is fitted to measured formation enthalpies.", "A label such as O1 counts that element's sites, in the structure's order.", "Our list of phases has no other structure of this formula, so none was compared.", "The relaxed crystal is itself among the listed phases, one from the Materials Project.", "In our tests on oxides, the gap in r²SCAN with a U missed measured ones by 0.5 eV on average, and was about as often too wide as too narrow.", "r²SCAN+U can choose the wrong magnetic order, or give one to a crystal that really has none."], "values": {"formation_energy_eV_per_atom": -2.323, "energy_above_hull_meV_per_atom": 0, "band_gap_eV": 3.26, "gap_is_direct": false, "least_direct_gap_eV": 3.27, "density_g_per_cm3": 3.61, "volume_Å3_per_atom": 12.68, "magnetic_order": "antiferromagnetic", "kind_of_order_is_decided_in_this_method": true, "net_moment_μB_per_formula_unit": 0.0, "formation_energy_with_spin_orbit_eV_per_atom": -2.32, "band_gap_with_spin_orbit_eV": 3.24, "dimensions_of_bonding": 3, "is_polar": false, "nearest_neighbours_Å": {"P–O": 1.5, "Fe–O": 1.94, "Sb–O": 1.95, "Ca–O": 2.43}, "neighbours": {"Ca": "12 O (6 at 2.43 and 6 at 3.25 Å)", "Fe": "6 O (3 at 1.94 and 3 at 2.07 Å) [FeO₆ octahedron, angles 79 to 99°]", "Sb": "6 O (3 at 1.95 and 3 at 1.97 Å) [SbO₆ octahedron]", "P": "4 O at 1.50 to 1.57 Å", "O1": "1 P at 1.50 Å and 1 Fe at 1.94 Å (P–O–Fe 152°)", "O2": "1 P at 1.52 Å, 1 Fe at 2.07 Å (P–O–Fe 130°) and 1 Ca at 2.43 Å", "O3": "1 P at 1.57 Å, 1 Sb at 1.97 Å (P–O–Sb 138°) and 1 Ca at 3.25 Å", "O4": "1 P at 1.55 Å and 1 Sb at 1.95 Å (P–O–Sb 141°)"}, "shortest_distances_of_other_pairs_Å": {"Ca–Fe": 3.29, "Ca–P": 3.48}, "lowest_mixture_of_other_formulas": [{"formula": "Ca2Fe3Sb(PO4)6", "space_group": "R3", "share_of_atoms": 0.514, "formation_energy_eV_per_atom": -2.443, "structure_is_from": "the Materials Project"}, {"formula": "FeSb3(PO4)6", "space_group": "R3", "share_of_atoms": 0.486, "formation_energy_eV_per_atom": -2.158, "structure_is_from": "Alexandria"}], "energy_above_that_mixture_meV_per_atom": -18}, "structure": {"cell": {"a": 8.283, "c": 22.412}, "sites": [["Ca", "3a", 0, 0, 0], ["Fe", "6c", 0, 0, 0.147], ["Sb", "6c", 0, 0, 0.351], ["P", "18f", 0.0028, 0.2924, 0.7498], ["O", "18f", 0.0087, 0.8055, 0.1928], ["O", "18f", 0.0337, 0.1985, 0.0843], ["O", "18f", 0.0828, 0.2255, 0.6978], ["O", "18f", 0.0873, 0.2219, 0.4008]], "relaxed_in": "r²SCAN+U (U = 2.5 eV on Fe)", "before_relaxation": {"source": "a calculated one from the Materials Project", "space_group": "R-3", "cell": {"a": 8.444, "c": 22.478}, "sites": [["Ca", "3a", 0, 0, 0], ["Fe", "6c", 0, 0, 0.1469], ["Sb", "6c", 0, 0, 0.3522], ["P", "18f", 0.003, 0.2911, 0.7503], ["O", "18f", 0.0098, 0.8071, 0.1922], ["O", "18f", 0.0239, 0.1931, 0.0844], ["O", "18f", 0.0779, 0.2231, 0.6973], ["O", "18f", 0.0811, 0.2187, 0.4032]]}}, "notes_on_the_results": {"notes": ["The lowest orders that were compared lie within 1 meV per magnetic atom of each other, so in this method the crystal would order only below about 10 K, if at all, unless other pairs of spins couple more strongly.", "Through its 12 O, Ca shares faces with 2 Fe, edges with 6 P, and corners with 6 Sb. Through its 6 O, Fe shares a face with 1 Ca, and corners with 6 P. Through its 6 O, Sb shares corners with 3 Ca and 6 P. Through its 4 O, P shares an edge with 1 Ca, and corners with 2 Fe and 2 Sb.", "The formation energy is relative to fcc Ca, Fe's fitted energy, rhombohedral Sb, black P (measured enthalpies usually start from red P or else from white P, which lies higher) and O₂'s fitted energy.", "Occupations of the d shells' natural orbitals, out of 1 for each spin, with U = 2.5 eV on Fe: Fe, majority 1.00, 0.99 × 4 and minority 0.21 × 2, 0.09 × 2, 0.08.", "The band gap is indirect, from a point near k = (0.5, −0.2, 0.7) to the zone-boundary point k = (0, 0.5, 1). At their nearest, the two edges' k-points lie 0.28 Å⁻¹ apart. The least direct gap lies at the zone-boundary point k = (0, 0.5, 1). Here k is in the reciprocal axes of the conventional cell."]}, "run_times": {"relaxation_and_ground_state": ["The learned potential PET-OMat, first guess at the structure, which DFT may not use (35 atoms): 10 s on 4 vCPUs (AMD EPYC).", "r²SCAN+U single point, 13 runs (spin-polarised): from 8 s (35 atoms, 25 k-points, light settings) to 40 s (35 atoms, 98 k-points) on 16 vCPUs (AMD EPYC), summing to 3.9 min.", "r²SCAN+U relaxation (35 atoms, 25 k-points, spin-polarised, 7 steps): 20 s on 16 vCPUs (AMD EPYC).", "r²SCAN+U single point (35 atoms, 25 k-points, light settings): 10 s on 4 vCPUs (AMD EPYC).", "r²SCAN+U single point with band energies, 4 runs (35 atoms, spin-polarised): from 23 s (16 k-points, bands at 11 k-points) to 81 s (98 k-points, bands at 45 k-points) on 16 vCPUs (AMD EPYC), summing to 4.2 min.", "r²SCAN+U+SOC single point with band energies (35 atoms, 16 k-points, bands at 11 k-points): 3.1 min on 16 vCPUs (AMD EPYC).", "Together these used 3.1 vCPU-hours."]}}